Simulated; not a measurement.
{"formula": "LuMoO4Cl", "space_group": "P-1", "property": "band gap", "method": {"name": "HSE06, without phonons or spin–orbit coupling, but for the values that name the coupling", "program": "dft"}, "notes": ["HSE06's band edges were sought on its k-mesh, at points where the ground state's bands lie at or near their edges, and where its own levels pointed to a narrower gap. So a place that symmetry doesn't fix is usually taken from those bands, and is only rough.", "Coordinates of k are in the reciprocal axes of the conventional cell."], "structure": {"cell": {"a": 5.879, "b": 6.468, "c": 6.848, "alpha": 73.78, "beta": 77.56, "gamma": 70.9}, "sites": [["Lu", "2i", 0.2414, 0.2, 0.3693], ["Mo", "2i", 0.3799, 0.3554, 0.7667], ["O", "2i", 0.0941, 0.5207, 0.6954], ["O", "2i", 0.3537, 0.2483, 0.0318], ["O", "2i", 0.4206, 0.4774, 0.3011], ["O", "2i", 0.4789, 0.1325, 0.6281], ["Cl", "2i", 0.007, 0.0282, 0.7297]], "relaxed_in": "r²SCAN", "starting_structure": "a calculated one from the Materials Project"}, "values": {"band_gap_eV": 4.11, "gap_type": "indirect", "valence_top_at": "zone-boundary point k = (0, 0.5, 0)", "conduction_bottom_at": "zone-boundary point k = (0, 0, 0.5)", "least_direct_gap_eV": 4.39, "least_direct_gap_at": "near k = (0.18, −0.27, 0.02)", "band_gap_with_spin_orbit_eV": 4.1}, "ground_state": {"method": "r²SCAN", "program": "dft", "energy_above_hull_meV_per_atom": 0, "band_gap_eV": 3.23, "magnetic_order": "none"}, "notes_on_the_results": {"notes": ["The gap with spin–orbit coupling is HSE06's, less the 0.01 eV that the coupling takes from the gap in r²SCAN on this structure."], "on_the_method": {"known_error": "In our tests on 35 oxides of early transition metals to which it gave over 4 eV, HSE06's gap was always wider than the measured one, mostly an edge of absorption, by 1.0 eV on average."}}, "run_times": {"this_property": ["HSE06 single point with band energies (14 atoms, 24 k-points, bands at 7 k-points): 23 s on 16 vCPUs (AMD EPYC).", "r²SCAN+SOC single point with band energies (14 atoms, 48 k-points, with a search for the band edges over many further k-points): 17 s on 16 vCPUs (AMD EPYC).", "Together these used 11 vCPU-minutes.", "Of these, the runs added for a study of the band edges with spin–orbit coupling (methods run: r²SCAN+SOC) used 4.5 vCPU-minutes.", "A calculation may also rest on runs that weren't added for it."]}}